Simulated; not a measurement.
{"formula": "CsLiHgTe2", "space_group": "I-4m2", "property": "point defect", "of": {"defect": "Ba on Cs's site"}, "method": {"name": "r²SCAN+rVV10 supercell at one k-point, searched from several starting structures in PBEsol, corrected for its size, and set against HSE06's band edges", "program": "VASP 6.6.1, with our DFT code for the band edges and the permittivity, and pydefect 0.10.1 for the correction"}, "notes": ["Charges from +1 to −1 were calculated, in a supercell of 50 atoms whose images lie 10.7 Å apart. There, at one mean-value k-point, away from Γ, VASP relaxed eleven defect structures with PBEsol, and then, with r²SCAN+rVV10, the best at each charge that the defect held. A relaxation stops, often at its first step in the second functional, once it is predicted to gain under 4 meV more in the first or 8 meV in the second, and that gain is counted. One that runs out of steps may have up to 50 meV left. The size correction (after Kumagai and Oba) uses a static permittivity of 10.1 to 13.8 by axis.", "Only the nearest neighbours are listed, so longer bonds may be left out.", "The remaining notes are on the crystal's structure and ground state.", "Without spin–orbit coupling, a narrow gap in r²SCAN+rVV10 of a compound of Sb, Te, Hg or Tl can be too wide as well as too narrow.", "With spin–orbit coupling a gap in r²SCAN+rVV10 is usually too narrow, so it needn't be nearer the real one than the gap without."], "caution": "The crystal's structure or ground state is in some doubt; see the notes after the results.", "values": {"host_band_gap_eV": 1.5, "stable_charges": [1, 0], "transition_levels": [{"charges": "+1/0", "above_valence_band_eV": 1.49, "below_conduction_band_eV": 0.01, "kind": "shallow donor"}], "formation_energy_with_fermi_level_at_valence_band_top_eV": {"+1": -0.22, "0": 1.27, "-1": 2.87}, "formation_energy_with_fermi_level_in_mid_gap_eV": 0.53, "growth_for_these_energies": {"favours_the_defect": "most", "chemical_potentials_from_elements_at_0_K_eV": {"Ba": -3.88, "Cs": -2.32}, "in_equilibrium_with": ["elemental Hg", "solid Li₂Te from the Materials Project", "solid BaTe from the Materials Project", "solid BaHgTe₂ (structure by analogy)"]}}, "structure": {"cell": {"a": 4.621, "c": 15.528}, "sites": [["Cs", "2a", 0, 0, 0], ["Li", "2c", 0, 0.5, 0.25], ["Hg", "2d", 0, 0.5, 0.75], ["Te", "4e", 0, 0, 0.3593]], "relaxed_in": "r²SCAN+rVV10", "starting_structure": "a guess, made by putting other elements into another crystal's structure, and relaxing or resizing it with learned potentials"}, "ground_state": {"method": "r²SCAN+rVV10", "program": "our DFT code", "energy_above_hull_meV_per_atom": 0, "magnetic_order": "none"}, "notes_on_the_results": {"notes": ["Aligned by the mean electrostatic potential, HSE06's valence-band top lies 0.23 eV below r²SCAN+rVV10's, and its conduction-band bottom 0.17 eV above r²SCAN+rVV10's, whose gap is 1.10 eV with the supercell's settings. These values leave out spin–orbit coupling, which narrows the ground state's gap by 0.22 eV. Unless it is said below, a deep level stays put while those edges move, so its depth changes by that edge's shift.", "The level (+1/0) is shallow: no deeper state of its electron was found by a search that began in PBEsol, and a hydrogen-like model with a calculated band mass of 0.17 free-electron masses binds it by roughly 0.015 eV. No negative state was found to be stable in the gap (though the crossing (+1/−1) lies only 0.04 eV inside the conduction band).", "At a charge of +1, it has 8 Te at 3.73 to 3.90 Å, 4 Li at 4.44 to 4.61 Å, 4 Hg at 4.46 to 4.59 Å and 4 Cs at 4.71 Å, where Cs had 8 Te at 3.93 Å, 4 Li at 4.52 Å, 4 Hg at 4.52 Å and 4 Cs at 4.62 Å.", "At a charge of −1 it or the atoms near it can rearrange, but the best such structure that was found misses being stable by 0.10 eV where it comes nearest: it has 7 Te at 3.42 to 4.02 Å, 4 Hg at 4.37 to 4.66 Å, 4 Li at 4.42 to 4.66 Å and 3 Cs at 4.49 to 4.79 Å, where Cs had 8 Te at 3.93 Å, 4 Li at 4.52 Å, 4 Hg at 4.52 Å and 4 Cs at 4.62 Å (of which 1 Cs is now 5.00 Å away and 1 Te is now 4.30 Å away), and lies 0.3 Å off the site, and 2 Te atoms have moved 0.6 to 0.8 Å towards the defect's site.", "With the Fermi level less than 0.22 eV above the valence-band top its energy is below zero, so it would form until it had pushed the Fermi level back.", "The remaining notes are on the crystal's structure and ground state.", "Learned potentials relaxed some other structures of this formula and put them higher, and DFT didn't calculate them, so one may still be lower."], "on_the_method": {"known_error": "Twenty donors' levels were 0.15 eV from measured ones on average, but the seven deeper than 0.1 eV were 0.4 off and the worst 1.4; formation energies were 0.5 eV off for Schottky and Frenkel pairs, nearly all in halides, and a like calculation of neutral oxygen vacancies was 0.8 eV off."}}, "run_times": {"this_property": ["Our DFT code, r²SCAN single point, 2 runs (5 atoms): 5 s (75 k-points) and 7 s (243 k-points) on 4 vCPUs (Intel Xeon).", "Our DFT code, r²SCAN single point with band energies, 3 runs (5 atoms): from 9 s (75 k-points, bands at 3 k-points) to 16 s (75 k-points, bands at 54 k-points) on 4 vCPUs (Intel Xeon), summing to 36 s.", "Our DFT code, HSE06 single point (5 atoms, 147 k-points): 51 s on 16 vCPUs (Intel Xeon).", "Our DFT code, r²SCAN DFPT Γ-point phonons, permittivity and Born charges with their ground state (5 atoms, 147 k-points, 588-point k-mesh for the density and further k-points of its own for the field's response): 61 s on 16 vCPUs (Intel Xeon).", "pydefect, finite-size charge corrections, 17 runs: 2 to 4 s each on 4 vCPUs (AMD EPYC), summing to 49 s.", "Its runs, timed or not, include those on the perfect crystal, and any on an element, but not those behind its hull of competing phases."]}}